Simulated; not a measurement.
{"formula": "La2Cr2C3", "space_group": "C2/m", "property": "magnetocrystalline anisotropy and orbital moments", "method": {"name": "r²SCAN with spin–orbit coupling, in the projected form, by second variation, summed by tetrahedra", "program": "dft", "known_error": "On 20 ferromagnetic metals in our tests, given their measured structures and orders, it had the measured easy direction for 16 and the anisotropy constant within a factor of two for 10, but another order can reverse its sign. r²SCAN has no unique form for spins that can tilt. On 60 random magnets with small cells, in the DFT code but with smearing, older PAW data and coarser k-meshes, the spin–orbit part in its multicollinear form, which we trust less, differed from the projected form's by a median of 21%, and had the other sign for 6. In the projected form, second variation came within 10% of self-consistent runs for 56 of the 58 of those that had both."}, "notes": ["In the calculated order, spins are opposed in all of the Cr–Cr pairs at 2.56 Å and in none at 3.54 Å. The real crystal's pattern can be another.", "The anisotropy is for 0 K, and includes the dipolar energy. We haven't tested the orbital moments against measurements.", "An element's sites are numbered as they come in the structure.", "The remaining notes are on the crystal's structure and ground state.", "r²SCAN puts the magnetic metals Cr, Fe and Co too low in energy beside many of their compounds, so one that has been made can seem unstable, most of all where that element is among its competing phases.", "r²SCAN can give a metal moments that are too large, or that the real one lacks, and can choose the wrong order."], "structure": {"cell": {"a": 10.499, "b": 3.538, "c": 6.653, "beta": 122.26}, "sites": [["La", "4i", 0.4259, 0, 0.6657], ["Cr", "4i", 0.1993, 0, 0.0783], ["C", "2a", 0, 0, 0], ["C", "4i", 0.2069, 0, 0.7822]], "relaxed_in": "r²SCAN", "starting_structure": "a calculated one from the Alexandria database"}, "values": {"anisotropy_constant_MJ_per_m3": 0.32, "anisotropy_energy_meV_per_magnetic_atom": 0.11, "easy_axis": "[0.59 0 1]", "hard_axis": "[−0.81 0 1]", "direction_is_clear_of_the_k_point_error": true, "orbital_moments_μB": {"spins along [0.59 0 1]": {"Cr": -0.01}, "spins along b": {"Cr": -0.013}}}, "ground_state": {"method": "r²SCAN", "program": "dft", "energy_above_hull_meV_per_atom": 42, "magnetic_order": "antiferromagnetic"}, "notes_on_the_results": {"notes": ["Spin–orbit coupling is added to the collinear state by second variation. In r²SCAN the spin moments within atomic spheres are Cr ±0.92, C1 ±0.12, C2 ±0.05 μB.", "The easiest direction is [0.59 0 1]. Spins along b cost 0.105 meV per magnetic atom more, and along [−0.81 0 1], the hardest, 0.173. The barrier between the first two is K = 0.323 MJ/m³, to within about 0.014 from the k-points and how they are summed.", "In meV per magnetic atom, the energy along b less that along [0.59 0 1] is made of +0.094 from spin–orbit coupling in second variation with smearing, +0.009 from removing the smearing and +0.003 from the dipolar fields between the atoms (without a sample's shape). Half the change in each element's spin–orbit energy is La +0.044, Cr +0.048, C +0.000. That splits what two elements cause together equally between them, and would add up to the first part if second order were exact.", "Orbital moments are means over a site's atoms, projected on orthogonalised (Löwdin) atomic orbitals, in second variation, and positive where parallel to the atom's spin.", "The dipolar part is summed over the spin density of the run without spin–orbit coupling. It leaves out each atom's field on itself, taking an atom to be all the points that lie nearest to it. With touching spheres as the atoms, it would be +0.004 meV per magnetic atom, in place of +0.003.", "In its projected form, r²SCAN sees the spin density only along the direction that is being tested, so a tilt of the spins away from that direction has no exchange field.", "The finest k-mesh has 1,800 points. The directions' energies are summed on it by tetrahedra, which have no smearing but converge more slowly with the k-mesh. The density, the spin and orbital moments and the elements' shares have a Gaussian smearing of 0.1 eV. The PAW data and the cutoff, of 528 eV, are the defaults of the DFT code.", "The remaining notes are on the crystal's structure and ground state.", "Another structure of this formula, one built by analogy with a form of Sm₂Cr₂C₃, in space group C2/m too but with its atoms arranged differently, lies 21 meV per atom below the crystal."]}, "run_times": {"this_property": ["r²SCAN single point (14 atoms, 225 k-points, spin-polarised): 31 s on 8 vCPUs (Intel Xeon).", "NumPy and SciPy, dipolar sum over the spin density: 5 s on 8 vCPUs (Intel Xeon).", "r²SCAN single point with force-theorem magnetic anisotropy, continued from the converged state (14 atoms, 225 k-points, 1,800-point k-mesh for the non-self-consistent bands, spin-polarised): 10 min on 8 vCPUs (Intel Xeon).", "Together these used 87 vCPU-minutes."]}}